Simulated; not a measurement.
{"formula": "SrAsH", "space_group": "R3m", "property": "spin–orbit splittings at the band edges", "method": {"name": "r²SCAN with spin–orbit coupling", "program": "dft", "known_error": "In our tests on 11 semiconductors with no atom heavier than tellurium, r²SCAN's split-off energies were typically 5% under the measured ones (in Carrier and Wei, arXiv:cond-mat/0403409), while its gaps are usually too narrow, and its spin splittings have had only one test against measurement (Sakano et al., arXiv:1205.3005)."}, "notes": ["The bands, and so the gap, were made self-consistent with spin–orbit coupling, with no atom moved.", "Coordinates of k are in the reciprocal axes of the conventional cell."], "structure": {"cell": {"a": 4.764, "c": 10.241}, "sites": [["Sr", "3a", 0, 0, 0], ["As", "3a", 0, 0, 0.4996], ["H", "3a", 0, 0, 0.6498]], "relaxed_in": "r²SCAN", "starting_structure": "a calculated one from the Alexandria database"}, "values": {"r²SCAN_gap_without_the_coupling_eV": 1.01, "r²SCAN_gap_with_the_coupling_eV": 0.91, "valence_top_at": "Γ", "conduction_bottom_at": "zone-boundary point k = (0, 0.5, 1)", "valence_spin_splitting_meV": 0, "valence_spin_splitting_coefficient_α_eV_Å": "under 0.05", "conduction_spin_splitting_meV": 0, "conduction_spin_splitting_coefficient_α_eV_Å": 0.17}, "ground_state": {"method": "r²SCAN", "program": "dft", "energy_above_hull_meV_per_atom": 0, "magnetic_order": "none"}, "notes_on_the_results": {"notes": ["Without the coupling, neither edge is a threefold level that lies clear of the other bands, so no split-off energy is given.", "Spins at the valence edge: the band's two branches lie within 1 meV of each other. Near Γ they have no splitting that is linear in k, or one with a coefficient under 0.05 eV Å.", "Spins at the conduction edge: the band's two branches lie within 1 meV of each other. Near the zone-boundary point k = (0, 0.5, 1) they part by 2αk, with a linear coefficient α of 0.17 eV Å along [1 0 0], 0.08 roughly along [1 3 −2], and next to nothing at right angles to both. The spins mix Rashba's pattern with Dresselhaus's. Their component along any one axis makes up at most 83% of their squared length, with each direction of k weighted by its splitting squared. The points that are equivalent to it, or nearly, have other axes, and over them all the share is 44%. Rashba's pattern makes up 44% of the spins' squared length, with the same weights.", "The remaining notes are on the crystal's structure and ground state.", "At its size, the gap in r²SCAN is typically 20 to 40% too narrow, by our tests, and can be under half the real one."]}, "run_times": {"this_property": ["r²SCAN+SOC single point with band energies (3 atoms, 175 k-points, with a search for the band edges over many further k-points): 10 s on 4 vCPUs (AMD EPYC)."]}}